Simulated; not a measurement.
{"formula": "RbFe3P3O8F6", "space_group": "C2/c", "property": "magnetic ground state among collinear orders", "method": {"name": "r²SCAN+U (U = 2.5 eV on Fe)", "program": "dft", "known_error": "On oxides and halides with a U in our tests, it told rightly whether a magnet has a net moment or is an antiferromagnet in 158 of 184, missed measured ordered moments by 0.3 μB on average, and gave an order to 10 of 11 that really have none. Its competing phases and elements may have used any of our builds. Put on one zero, their energies agreed within 0.13 meV per atom in nine of ten, but about one magnetic run in fifty ended in another state."}, "notes": ["The moments are spins alone, and a site's is that within a sphere whose radius is about 0.4 of its atom's shortest bond.", "A label such as Fe1 counts that element's sites, in the structure's order.", "In our tests on oxides, the gap in r²SCAN with a U missed measured ones by 0.5 eV on average, and was about as often too wide as too narrow."], "caution": "Some of these results are doubtful; see the notes after them.", "values": {"magnetic_order": "antiferromagnetic", "kind_of_order_is_decided_in_this_method": true, "net_moment_μB_per_formula_unit": 0.0, "site_moments_μB": {"Fe1": [3.45, -3.45], "Fe2": [3.43, -3.43], "O3": [0.04, -0.04], "O4": [0.03, -0.03], "F3": [0.03, -0.03]}, "list_of_orders": [{"order": "the ground state's order (spins opposed in none of the Fe1–Fe2 pairs at 2.91 Å, all at 3.65 Å, all of the Fe2–Fe2 pairs at 3.93 Å, all of the Fe1–Fe1 pairs at 5.44 Å and all of the Fe2–Fe2 pairs at 6.37 Å)", "energy_meV_per_magnetic_atom": -8.6}, {"order": "spins opposed in none of the Fe1–Fe2 pairs at 2.91 Å, all at 3.65 Å, all of the Fe2–Fe2 pairs at 3.93 Å, all of the Fe1–Fe1 pairs at 5.44 Å and none of the Fe2–Fe2 pairs at 6.37 Å", "energy_meV_per_magnetic_atom": -8.5}, {"order": "spins opposed in half of the Fe1–Fe2 pairs at 2.91 Å, half at 3.65 Å, all of the Fe2–Fe2 pairs at 3.93 Å, all of the Fe1–Fe1 pairs at 5.44 Å and none of the Fe2–Fe2 pairs at 6.37 Å", "energy_meV_per_magnetic_atom": -5.1}, {"order": "spins opposed in all of the Fe1–Fe2 pairs at 2.91 Å, half at 3.65 Å, half of the Fe2–Fe2 pairs at 3.93 Å, half of the Fe1–Fe1 pairs at 5.44 Å and half of the Fe2–Fe2 pairs at 6.37 Å", "energy_meV_per_magnetic_atom": -1.5}, {"order": "parallel spins", "energy_meV_per_magnetic_atom": 0}]}, "structure": {"cell": {"a": 19.874, "b": 7.58, "c": 7.816, "beta": 102.13}, "sites": [["Rb", "4e", 0, 0.1621, 0.25], ["Fe", "4c", 0.25, 0.25, 0], ["Fe", "8f", 0.1634, 0.476, 0.3053], ["P", "4e", 0, 0.6254, 0.25], ["P", "8f", 0.1704, 0.1494, 0.582], ["O", "8f", 0.0568, 0.4727, 0.6982], ["O", "8f", 0.1436, 0.2476, 0.4138], ["O", "8f", 0.1874, 0.2673, 0.7421], ["O", "8f", 0.2258, 0.0151, 0.5777], ["F", "8f", 0.0293, 0.2372, 0.8959], ["F", "8f", 0.105, 0.039, 0.6063], ["F", "8f", 0.1693, 0.38, 0.0587]], "relaxed_in": "r²SCAN+U (U = 2.5 eV on Fe)", "starting_structure": "a calculated one from the Materials Project"}, "ground_state": {"method": "r²SCAN+U", "program": "dft", "energy_above_hull_meV_per_atom": 1}, "notes_on_the_results": {"notes": ["By their coarse meshes of k-points, the list's energies can be several meV off.", "Spins are parallel out to 2.91 Å, and opposed in all of the Fe1–Fe2 pairs at 3.65 Å and in all of the Fe2–Fe2 pairs at 3.93 Å.", "This is the lowest state found from 21 collinear starts. The list's distances and energies, per Fe, are from rougher runs with fewer k-points, on the structure relaxed from parallel spins. With the full k-points, and relaxed only where that promised a gain, this state lies 8.6 meV per Fe below parallel spins. Relaxing this order promised next to no gain, so its structure is the one to which the parallel start relaxed. The list leaves out further states, from −5.1 up.", "The electrons with a U may settle in several states, and this is the lowest that a search found in this cell."]}}